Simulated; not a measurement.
{"material": "amorphous SiO₂/largely crystalline HfO₂ with an oxide layer of 75% Ce and 25% Gd", "family": "dipole layers between amorphous silica and largely crystalline hafnia", "design": {"dopant": "Ce", "codopant": "Gd", "share": 25}, "added_cations_1e14_per_cm2": {"Ce": 5.44, "Gd": 1.81}, "method": "Learned potentials made this structure. NEP89 quenched the two films, and PET-MAD relaxed them, and then, with every mass set to 25 u, melted the middle of the stack at 5000 K, held it at 3200 K for 4.5 ps, cooled it to 1400 K in 9 ps and then to 100 K, and relaxed it. r²SCAN in VASP at 420 eV (PAW, Γ point, dipole correction) then relaxed it for up to 12 steps, towards 0.12 eV/Å. Atoms tagged 0 stayed where the potentials put them, and those tagged 2 moved as one body. A threshold shift is the vacuum step of a blank, which is the same stack with a layer of HfO₂, less this stack's. The learned potential is poor for open 4f shells, so it melted Y in place of Gd, and only the DFT relaxation tells the two apart. There Gd is trivalent, with its 4f electrons held in the core, so their levels are left out of the gap. Our DFT code has no PAW file of Eu, Gd or Yb with 4f in the core, so VASP calculated these cells. The undoped ones are our DFT code's.", "check_against_measurements": "This method missed its check: for six elements, differences between mean shifts were 0.32 V off, where 0.25 was allowed and predicting no change gives 0.44. That supports a large change's direction, and not its size. The other quantities are unchecked. No measured shift was compared for Ce. Measured with Gd alone, in other stacks: about −0.35 V from a cap of unknown dose, though +0.11 V without the gate's silicon overlayer (Caraveo-Frescas et al., Applied Physics Letters, 2012).", "limits": "There is no silicon channel, gate metal or fixed charge, and the layer was put at the interface by hand. The potentials have no explicit long-range electrostatics. PET-MAD's energies favour large dipoles more than r²SCAN's do, so it probably exaggerates differences between layers. The slab's free faces can set its gap. The melt's height is fixed by an assumed volume for each oxide, which the added thickness mostly repeats.", "note": "This is one small glass. Its step scatters from glass to glass by 0.6 to 1.2 V, depending on the layer, so only the mean of many is a prediction. A state's shares are of its weight inside VASP's PAW spheres, and another division would give other shares.", "zero_of_the_shifts": "The blank only adds HfO₂ to HfO₂, which should shift nothing, yet its vacuum step lies 0.26 ± 0.05 V from that of the stack with no layer, for an unknown cause. So the zero of these shifts is unsure by about that much, and those from the blank were mostly more negative than the measured ones.", "threshold_shift_of_all_cells_V": {"mean": -0.508, "standard_error": 0.065, "cells": 121, "mean_from_the_stack_with_no_layer": -0.233}, "r2SCAN": {"vacuum_step_hafnia_less_silica_eV": -0.269, "slab_gap_eV": 0.672, "highest_filled_state_shares": {"O": 0.95, "Si": 0.0, "Hf": 0.05, "Ce": 0.0, "Gd": 0.0}, "lowest_empty_state_shares": {"O": 0.01, "Si": 0.0, "Hf": 0.0, "Ce": 0.99, "Gd": 0.0}, "threshold_shift_V": -1.35, "largest_force_left_eV_per_angstrom": 0.084, "dopants": {"Ce": {"effective_coordination_number": 4.6, "oxygen_bond_angstrom": 2.218, "share_of_its_oxygens_on_Si": 0.38, "share_of_its_oxygens_on_Hf": 0.54}, "Gd": {"effective_coordination_number": 5.61, "oxygen_bond_angstrom": 2.259, "share_of_its_oxygens_on_Si": 0.25, "share_of_its_oxygens_on_Hf": 0.58}}, "Si_O_Si_bridges": 41, "oxygens_on_one_Si": 14, "O_O_bonds": 0}, "structure_from_the_learned_potentials": {"cell_angstrom": [10.5, 10.5, 30.0], "elements": "O O O O O O Si Si O Si Si O Si Si O O O Si O O O O O Si O Si O O O O O O Si O O Si Si Si O Si O O O O Si O O O Si O O Si Si Si O Si O O O Si O Si O O O Si O O O Si O O O Hf O Hf O O Hf O O O O O Hf Hf O O O O O O Hf O Hf O O O O Hf O O O O O O Hf Hf Hf Hf O O Hf O O O Hf Hf O O O Hf O O O Hf Hf Hf O Hf O O O Hf Hf O O Hf O O O O O Hf O Ce Ce Ce O O O Gd O O O O O O Ce O Ce Ce Gd O O O O", "tags": "01001011010111000000111110000110010111011001010100001110001000111111111121122112221212221211211211112221111212112222212221212222212112111211211111111111111111111111111", "positions_angstrom": [[6.141, 8.973, 7.66], [10.471, 3.344, 12.031], [9.391, 1.949, 9.42], [10.166, 5.298, 6.614], [0.829, 7.883, 10.308], [6.963, 2.756, 8.773], [8.312, 3.212, 9.574], [10.178, 2.692, 13.472], [1.742, 6.793, 5.842], [4.707, 8.715, 10.746], [8.683, 5.002, 7.22], [8.673, 0.075, 11.43], [7.289, 3.022, 12.609], [3.516, 9.594, 13.463], [5.403, 3.307, 6.815], [3.148, 7.397, 8.019], [1.824, 9.548, 8.343], [3.17, 6.574, 6.614], [3.683, 3.306, 8.793], [4.172, 9.455, 9.41], [6.245, 9.124, 11.145], [7.701, 9.258, 13.356], [0.214, 7.69, 12.801], [3.437, 3.496, 10.395], [4.584, 7.159, 10.388], [0.199, 6.823, 6.364], [8.494, 9.266, 6.936], [4.538, 7.1, 5.886], [6.724, 8.22, 5.365], [3.69, 2.162, 11.271], [3.976, 3.138, 13.767], [7.877, 6.436, 6.999], [0.592, 8.653, 8.93], [1.969, 4.133, 10.582], [10.077, 9.801, 9.414], [9.037, 0.412, 9.854], [10.203, 7.27, 11.327], [7.751, 9.192, 11.738], [7.638, 0.006, 9.174], [7.093, 5.881, 12.97], [1.567, 6.31, 15.591], [3.407, 5.007, 6.866], [8.854, 4.558, 8.794], [8.721, 7.994, 11.142], [5.357, 8.448, 6.303], [8.526, 2.482, 13.566], [4.016, 9.436, 6.645], [7.87, 3.372, 11.118], [8.147, 7.855, 6.154], [7.968, 3.675, 6.535], [6.979, 1.038, 6.827], [7.304, 10.127, 7.648], [4.44, 2.021, 12.736], [5.349, 5.762, 10.336], [9.795, 8.29, 15.129], [4.506, 4.257, 7.782], [0.11, 7.644, 7.766], [5.345, 5.358, 8.695], [6.606, 6.036, 11.378], [3.329, 9.028, 8.094], [9.567, 7.525, 5.386], [6.842, 2.643, 7.163], [6.524, 6.858, 14.165], [7.885, 9.276, 16.498], [1.501, 5.201, 13.05], [9.5, 9.303, 16.379], [4.518, 4.554, 11.002], [4.034, 0.599, 13.351], [8.709, 5.93, 13.092], [0.885, 4.632, 11.67], [3.704, 8.974, 11.975], [10.474, 2.976, 17.491], [10.309, 3.542, 24.633], [5.147, 1.408, 16.853], [3.337, 5.09, 20.889], [10.308, 10.232, 23.108], [5.058, 9.114, 22.82], [6.116, 0.436, 15.49], [3.334, 4.195, 18.56], [5.057, 6.392, 22.621], [5.058, 3.862, 22.811], [6.806, 3.543, 24.631], [0.016, 5.046, 21.006], [8.558, 9.117, 22.815], [10.123, 4.046, 19.235], [6.808, 4.981, 23.101], [10.31, 6.348, 24.573], [10.306, 1.099, 24.585], [1.729, 3.378, 19.541], [1.557, 9.112, 22.816], [2.837, 3.379, 16.825], [6.504, 5.148, 20.911], [1.557, 7.64, 24.205], [1.501, 0.641, 18.893], [4.892, 6.476, 20.51], [8.559, 3.867, 22.819], [10.079, 0.251, 15.89], [3.08, 0.135, 20.916], [0.541, 7.962, 20.256], [6.393, 8.979, 14.956], [5.066, 1.141, 22.624], [8.558, 6.394, 22.618], [3.305, 8.788, 24.635], [9.896, 2.398, 20.426], [6.678, 4.34, 13.334], [8.245, 4.137, 18.54], [6.502, 3.821, 19.421], [1.558, 2.393, 24.21], [9.488, 7.601, 18.948], [5.057, 7.641, 24.208], [8.366, 1.339, 18.229], [3.101, 7.709, 20.636], [10.31, 4.979, 23.102], [3.308, 6.345, 24.577], [1.562, 6.389, 22.619], [10.306, 8.789, 24.632], [3.308, 10.226, 23.107], [6.688, 8.844, 18.339], [6.807, 6.349, 24.576], [6.808, 8.79, 24.634], [8.559, 1.147, 22.624], [1.224, 1.631, 20.625], [1.56, 3.86, 22.815], [7.745, 7.004, 18.126], [3.309, 3.54, 24.632], [3.309, 4.978, 23.102], [8.557, 7.644, 24.203], [5.059, 2.395, 24.206], [3.31, 1.098, 24.576], [8.506, 0.739, 20.313], [1.554, 1.14, 22.627], [7.004, 2.232, 20.429], [5.618, 0.137, 18.29], [6.808, 10.232, 23.109], [1.598, 6.205, 20.382], [10.458, 0.009, 20.951], [5.59, 8.104, 19.734], [8.558, 2.394, 24.21], [2.005, 9.484, 14.006], [4.674, 2.692, 19.081], [6.812, 1.1, 24.584], [0.077, 5.919, 18.676], [6.86, 10.299, 21.046], [2.049, 9.241, 19.823], [8.416, 9.319, 19.335], [8.48, 2.592, 16.664], [10.46, 9.756, 13.566], [6.513, 5.704, 16.47], [5.679, 7.96, 16.682], [8.343, 4.988, 15.862], [0.437, 1.271, 13.447], [2.743, 4.458, 14.82], [0.207, 3.535, 14.756], [10.369, 8.677, 17.581], [6.29, 3.17, 16.946], [2.779, 8.87, 18.029], [6.071, 1.974, 12.499], [3.32, 0.775, 16.412], [1.474, 1.482, 16.852], [4.419, 8.788, 14.544], [10.218, 6.049, 14.593], [3.23, 7.461, 16.629], [5.161, 0.917, 20.389], [2.641, 6.078, 18.495], [4.283, 5.692, 15.939], [10.358, 5.698, 11.0], [5.177, 5.309, 18.696]]}, "structure_after_r2SCAN": {"cell_angstrom": [10.5, 10.5, 30.0], "elements": "O O O O O O Si Si O Si Si O Si Si O O O Si O O O O O Si O Si O O O O O O Si O O Si Si Si O Si O O O O Si O O O Si O O Si Si Si O Si O O O Si O Si O O O Si O O O Si O O O Hf O Hf O O Hf O O O O O Hf Hf O O O O O O Hf O Hf O O O O Hf O O O O O O Hf Hf Hf Hf O O Hf O O O Hf Hf O O O Hf O O O Hf Hf Hf O Hf O O O Hf Hf O O Hf O O O O O Hf O Ce Ce Ce O O O Gd O O O O O O Ce O Ce Ce Gd O O O O", "tags": "01001011010111000000111110000110010111011001010100001110001000111111111121122112221212221211211211112221111212112222212221212222212112111211211111111111111111111111111", "positions_angstrom": [[6.141, 8.973, 7.66], [10.412, 3.242, 11.954], [9.391, 1.949, 9.42], [10.166, 5.298, 6.614], [0.816, 7.852, 10.292], [6.963, 2.756, 8.773], [8.314, 3.207, 9.568], [10.167, 2.534, 13.376], [1.742, 6.793, 5.842], [4.684, 8.672, 10.728], [8.683, 5.002, 7.22], [8.649, 0.017, 11.423], [7.276, 2.898, 12.569], [3.479, 9.479, 13.427], [5.403, 3.307, 6.815], [3.148, 7.397, 8.019], [1.824, 9.548, 8.343], [3.17, 6.574, 6.614], [3.683, 3.306, 8.793], [4.172, 9.455, 9.41], [6.226, 9.068, 11.129], [7.697, 9.135, 13.329], [0.22, 7.517, 12.751], [3.436, 3.419, 10.388], [4.574, 7.118, 10.379], [0.199, 6.823, 6.364], [8.494, 9.266, 6.936], [4.538, 7.1, 5.886], [6.724, 8.22, 5.365], [3.726, 2.052, 11.199], [4.029, 3.018, 13.672], [7.877, 6.436, 6.999], [0.592, 8.653, 8.93], [1.941, 3.984, 10.552], [10.077, 9.801, 9.414], [9.035, 0.407, 9.859], [10.192, 7.163, 11.267], [7.734, 9.123, 11.71], [7.638, 0.006, 9.174], [7.1, 5.741, 12.915], [1.526, 6.118, 15.525], [3.407, 5.007, 6.866], [8.854, 4.558, 8.794], [8.728, 7.938, 11.113], [5.357, 8.448, 6.303], [8.514, 2.345, 13.523], [4.016, 9.436, 6.645], [7.854, 3.327, 11.108], [8.147, 7.855, 6.154], [7.968, 3.675, 6.535], [6.979, 1.038, 6.827], [7.304, 10.127, 7.648], [4.463, 1.877, 12.662], [5.32, 5.715, 10.332], [9.74, 8.06, 15.017], [4.506, 4.257, 7.782], [0.11, 7.644, 7.766], [5.345, 5.358, 8.695], [6.595, 5.946, 11.349], [3.329, 9.028, 8.094], [9.567, 7.525, 5.386], [6.842, 2.643, 7.163], [6.55, 6.716, 14.112], [7.827, 8.982, 16.428], [1.456, 5.08, 12.974], [9.436, 9.035, 16.291], [4.473, 4.517, 10.997], [4.019, 0.48, 13.305], [8.718, 5.762, 12.979], [0.844, 4.521, 11.595], [3.633, 8.901, 11.92], [10.334, 2.592, 17.279], [10.178, 3.115, 24.428], [5.047, 1.135, 16.783], [3.216, 4.665, 20.67], [10.176, 9.805, 22.903], [4.926, 8.687, 22.616], [6.147, 0.265, 15.429], [3.245, 3.845, 18.446], [4.926, 5.965, 22.417], [4.927, 3.435, 22.607], [6.674, 3.116, 24.426], [-0.084, 4.613, 20.806], [8.426, 8.69, 22.61], [10.024, 3.658, 19.042], [6.676, 4.554, 22.897], [10.179, 5.921, 24.368], [10.174, 0.672, 24.38], [1.623, 2.94, 19.303], [1.425, 8.685, 22.611], [2.793, 3.033, 16.686], [6.372, 4.746, 20.726], [1.425, 7.213, 24.0], [1.386, 0.265, 18.737], [4.762, 6.078, 20.34], [8.427, 3.44, 22.614], [9.988, -0.002, 15.794], [2.924, -0.261, 20.756], [0.366, 7.528, 20.136], [6.36, 8.798, 14.904], [4.934, 0.714, 22.419], [8.426, 5.967, 22.414], [3.173, 8.361, 24.43], [9.785, 1.998, 20.209], [6.661, 4.209, 13.306], [8.156, 3.769, 18.37], [6.419, 3.443, 19.235], [1.426, 1.966, 24.005], [9.389, 7.214, 18.787], [4.926, 7.214, 24.003], [8.242, 0.942, 18.073], [2.943, 7.316, 20.476], [10.178, 4.552, 22.897], [3.177, 5.918, 24.372], [1.431, 5.962, 22.414], [10.174, 8.362, 24.427], [3.176, 9.799, 22.902], [6.603, 8.523, 18.256], [6.676, 5.922, 24.371], [6.677, 8.363, 24.429], [8.427, 0.72, 22.419], [1.1, 1.256, 20.465], [1.428, 3.433, 22.61], [7.637, 6.651, 17.964], [3.178, 3.112, 24.427], [3.177, 4.551, 22.897], [8.425, 7.217, 23.999], [4.928, 1.968, 24.001], [3.179, 0.67, 24.372], [8.388, 0.361, 20.161], [1.422, 0.713, 22.422], [6.893, 1.849, 20.231], [5.53, -0.234, 18.108], [6.676, 9.805, 22.904], [1.468, 5.823, 20.223], [10.379, -0.399, 20.746], [5.44, 7.688, 19.526], [8.427, 1.967, 24.006], [1.964, 9.375, 13.972], [4.599, 2.297, 18.798], [6.681, 0.673, 24.379], [-0.02, 5.536, 18.493], [6.73, 9.891, 20.821], [1.836, 8.861, 19.756], [8.353, 8.921, 19.212], [8.351, 2.177, 16.468], [10.415, 9.559, 13.48], [6.486, 5.432, 16.343], [5.622, 7.707, 16.564], [8.329, 4.77, 15.714], [0.378, 1.091, 13.311], [2.673, 4.221, 14.736], [0.255, 3.354, 14.642], [10.287, 8.361, 17.479], [6.251, 2.866, 16.792], [2.634, 8.541, 17.977], [6.094, 1.816, 12.429], [3.274, 0.423, 16.291], [1.435, 1.169, 16.778], [4.418, 8.636, 14.44], [10.183, 5.841, 14.541], [3.219, 7.191, 16.592], [5.008, 0.528, 20.2], [2.554, 5.712, 18.342], [4.261, 5.441, 15.82], [10.362, 5.608, 10.885], [5.078, 4.927, 18.534]]}, "run_times": ["melt and quench of 2 cells with the learned potential PET-MAD, 64 runs (167 atoms): 2,707 to 6,148 s each on 4 vCPUs (AMD EPYC, Intel Xeon).", "r²SCAN relaxation in VASP, 127 runs (167 atoms): 1,610 to 22,745 s each on 16 vCPUs (AMD EPYC, Intel Xeon).", "HSE06 single point in VASP, 4 runs (167 atoms): 1,684 to 2,945 s each on 16 vCPUs (AMD EPYC, Intel Xeon).", "r²SCAN relaxation in VASP, with no result as it passed its time limit: 24,004 s on 16 vCPUs (Intel Xeon)."]}